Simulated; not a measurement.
{"formula": "Ni4GeVO8", "space_group": "I-4m2", "property": "orbital make-up of the electronic states", "method": {"name": "r²SCAN+U (U = 2.4 eV on Ni and 1 eV on V), with Löwdin's projections of the states", "program": "our DFT code", "known_error": "In our tests on eleven compounds of Cr to Ni, VASP's U, which acts on other orbitals than our DFT code's, gave the d states 1 to 9 points more of the valence edge, in one made the lowest empty state another band's, and moved the d states' centre up by up to 0.4 eV and the anion's p down by up to 0.6 in the five where those were compared, while another choice of orbitals often changes a share by 10 to 60% of itself."}, "notes": ["Our DFT code projects the states on free atoms' orbitals, made orthogonal by Löwdin's method, and our own script averages over energy, so counts and shares are approximate.", "A shell's centre is the mean energy of the middle 80% of its filled states, over all its element's atoms, and its marks are the means around their 10% and 90% points. Its count includes its share of the bonds, so a formally empty shell has one too.", "What a shell has below the lowest energy that is counted, as in the 2s bands of N, O and F, is left out, so its count can be short.", "Energies are from the valence-band top, and states are counted down to −12 eV, or −17 for Ge 4s. A shell may have gaps between its marks, so its centre is a mean and needn't be a level. Weight in a distant band can pull a mark far out, and the centre too.", "The U lowers the filled states of the shell that it acts on and raises the empty ones, so these figures depend on its size.", "The shares of the highest filled and the lowest empty state are means over any states that are degenerate with them. Those within 0.3 eV can differ, since a flatter band nearby can outweigh that state.", "The rest of the states lies in shells that aren't named, such as most elements' outer s, or in no orbital, as between the atoms. Most metals' empty p shells aren't projected on, so their neighbours' counts and shares take in part of that weight.", "The remaining notes are on the crystal's structure and ground state.", "In our tests on oxides, the gap in r²SCAN with a U missed measured ones by 0.5 eV on average, and was about as often too wide as too narrow.", "r²SCAN+U can choose the wrong magnetic order, or give one to a crystal that really has none.", "With a U, an order of the d orbitals can distort a crystal far more than it really does."], "caution": "The crystal's structure or ground state is in some doubt; see the notes after the results.", "values": {"filled_shells": {"Ni 3d": {"electrons_per_atom": 8.2, "centre_eV": -3.92, "lower_mark_eV": -6.7, "upper_mark_eV": -2.2}, "Ge 4s": {"electrons_per_atom": 0.6, "centre_eV": -9.35, "lower_mark_eV": -9.9, "upper_mark_eV": -5.6}, "Ge 4p": {"electrons_per_atom": 1.0, "centre_eV": -6.32, "lower_mark_eV": -7.7, "upper_mark_eV": -3.2}, "V 3d": {"electrons_per_atom": 3.0, "centre_eV": -3.85, "lower_mark_eV": -6.8, "upper_mark_eV": -0.1}, "O 2p": {"electrons_per_atom": 5.1, "centre_eV": -4.69, "lower_mark_eV": -7.2, "upper_mark_eV": -2.1}}, "shares_within_0.3_eV_of_the_valence_band_top_percent": {"V 3d": 63, "O 2p": 24, "Ni 3d": 9, "the rest": 3}, "shares_within_0.3_eV_of_the_conduction_band_bottom_percent": {"V 3d": 68, "O 2p": 20, "Ni 3d": 8, "the rest": 4}, "shares_of_the_highest_filled_state_percent": {"V 3d": 64, "O 2p": 26, "Ni 3d": 6, "the rest": 4}, "shares_of_the_lowest_empty_state_percent": {"V 3d": 68, "O 2p": 18, "Ni 3d": 8, "Ge 4p": 1, "the rest": 5}}, "structure": {"cell": {"a": 5.819, "c": 8.326}, "sites": [["Ni", "8i", 0.249, 0, 0.3756], ["Ge", "2a", 0, 0, 0], ["V", "2c", 0, 0.5, 0.25], ["O", "8i", 0.2482, 0, 0.1257], ["O", "8i", 0.2491, 0, 0.6223]], "relaxed_in": "r²SCAN+U (U = 2.4 eV on Ni and 1 eV on V)", "starting_structure": "a guess, made by putting other elements into another crystal's structure, and relaxing or resizing it with learned potentials"}, "ground_state": {"method": "r²SCAN+U", "program": "our DFT code", "energy_above_hull_meV_per_atom": 8, "magnetic_order": "antiferromagnetic", "kind_of_order_is_decided_in_this_method": false}, "notes_on_the_results": {"notes": ["The remaining notes are on the crystal's structure and ground state.", "The crystal's structure is within 0.1 Å of space group F-43m.", "The crystal's relaxation began in space group F-43m with 14 atoms in the primitive cell, and didn't keep that symmetry.", "The magnetic order is undecided, since the states that were compared may fill their orbitals differently.", "The electrons with a U may settle in several states, and this is the lowest that a search found in this cell."]}, "run_times": {"this_property": ["Our DFT code, r²SCAN+U single point with density of states (28 atoms, 75 k-points, 700-point k-mesh for the density of states, spin-polarised): 3.4 min on 16 vCPUs (AMD EPYC)."]}}